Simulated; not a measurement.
{"formula": "Pr5Tl3", "space_group": "I4/mcm", "property": "surface energy and work function", "of": {"face": "(1 0 1)", "termination": "Pr, with Tl at 0.42 Å beneath it as cut"}, "method": {"name": "r²SCAN on a slab", "program": "our DFT code", "known_error": "In our r²SCAN tests on four faces of Fe and Ni, work functions were 0.25 to 1.0 eV too low, and Fe's mean surface energy matched measurement; other magnets' are untested."}, "notes": ["The slab was started in the crystal's magnetic order, and no other was tried at the face.", "The surface stress is rough: in our test on one face of a metal, it went from 0.8 to 1.9 N/m with the mesh and the thickness.", "The cut breaks 17.8 Pr–Tl (3.28 to 3.66 Å), 14.5 Pr–Pr (3.18 to 4.07 Å) and 1.1 Tl–Tl (3.18 Å) bonds per nm², for the two new faces together.", "The slab is bare and stoichiometric. A learned potential (PET-OMat) chose its cut and starting positions, from which r²SCAN relaxed it. A reconstruction may have been missed, and no other thickness was tried.", "The values leave out spin–orbit coupling.", "The remaining notes are on the crystal's structure and ground state.", "Pr is calculated as trivalent, with its 4f electrons held in the core, so their moment and levels are left out. Its PAW file is pslibrary's, regenerated with an added f projector that was set by agreement with VASP.", "The ground state's values with spin–orbit coupling are our DFT code's without it, plus the changes that VASP finds in r²SCAN, since our DFT code can't add it with our PAW files that hold 4f electrons in the core."], "caution": "The crystal's structure or ground state is in some doubt; see the notes after the results.", "values": {"surface_energy_J_per_m2": 0.85, "work_function_eV": 3.19, "tensile_surface_stress_averaged_over_directions_N_per_m": 0.1, "outer_atoms_move_out_from_slab_middle_A": {"Pr": -0.44}}, "structure": {"cell": {"a": 12.682, "c": 6.351}, "sites": [["Pr", "4b", 0, 0.5, 0.25], ["Pr", "16k", 0.0865, 0.2172, 0], ["Tl", "4a", 0, 0, 0.25], ["Tl", "8h", 0.1599, 0.6599, 0]], "relaxed_in": "r²SCAN", "starting_structure": "a calculated one from the Materials Project", "slab": {"atoms": 32, "thickness_A": 11.4, "surface_cell": {"a": 9.51, "b": 9.51, "gamma": 83.6}}}, "ground_state": {"method": "r²SCAN", "program": "our DFT code", "energy_above_hull_meV_per_atom": 0, "magnetic_order_without_4f_moments": "ferrimagnetic", "kind_of_order_is_decided_in_this_method": false}, "notes_on_the_results": {"notes": ["The remaining notes are on the crystal's structure and ground state.", "The magnetic order is undecided, since the lowest states are too close to rank with confidence. DFT often gives a metal weak moments, outside its 4f shells, that the real one lacks, so this one's may not be real. In the real crystal, ordered 4f spins can induce such weak moments, and set their order."]}, "run_times": {"this_property": ["The learned potential PET-OMat, first guess at the structure, which DFT may not use (16 atoms): 11 s on 4 vCPUs (AMD EPYC).", "The learned potential PET-OMat, screening and relaxations of candidate slabs, 3 runs (at most 96 atoms): from 66 s (1 face) to 3.7 min (12 faces) on 16 vCPUs (Intel Xeon), summing to 6.4 min.", "Our DFT code, r²SCAN relaxation in a fixed cell, 4 runs (spin-polarised, cell with vacuum): from 5.0 min (32 atoms, 18 k-points, 6 steps) to 19 min (64 atoms, 18 k-points, 5 steps) on 16 vCPUs (Intel Xeon), summing to 52 min.", "Our DFT code, r²SCAN single point, 8 runs (spin-polarised): from 5.3 min (32 atoms, 45 k-points, cell with vacuum) to 44 min (64 atoms, 36 k-points, cell with vacuum) on 16 vCPUs (Intel Xeon), summing to 1.9 h.", "Together these used 47 vCPU-hours.", "These runs were for 4 cuts of its faces together."]}}